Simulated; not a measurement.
{"material": "Mg₂Cu on AlN(0001)", "family": "contacts to nitride semiconductors", "design": {"semiconductor": "AlN", "face": "(0001)", "contact": "Mg2Cu"}, "name": "Mg₂Cu on AlN(0001)", "semiconductor": "AlN", "semiconductor_face": "(0001)", "contact": "Mg2Cu", "contact_structure": "relaxed from COD 1525235", "contact_space_group": "Fddd", "spin": "none, so any magnetic order is left out", "terminating_element": null, "segregated_element": null, "method": "Periodic cells of alternating semiconductor and contact, each with two interfaces and its own orientation of the contact, which takes the strain. The learned potential PET-MAD chose each cell's endings and arrangement. Our DFT code then relaxed all but the semiconductor's middle in r²SCAN (PAW, 480 eV). A barrier joins r²SCAN's Fermi level to the bulk's HSE06 band edges through the electrostatic potential in that middle, with spin–orbit coupling in the valence edge. It is the named face's, and the interface energy is the mean of that face's and the opposite one's. The interface energy is against the bulk semiconductor and the strained contact, whose strain energy is the learned potential's, at the chemical potentials given, which are in the middle of any range that is left free, and against the pure element for any added atoms. That with no reservoir has each cell at the potentials that favour it least, of those that the two crystals allow. A relaxation has settled once its forces are under 0.12 eV/Å and the next step promises under 0.03 eV, or once they are under 0.35 eV/Å and two steps have gained under 0.03 eV.", "check_against_measurements": {"summary": "This method failed its comparison with measurements on such contacts. Against published electron barriers of 13 contacts on GaN and AlN, it was 1.16 eV off (root mean square), though studies of n-type and p-type layers differ by more than that among themselves. Within one study, the difference between two contacts was 1.00 eV off, which is worse than the 0.42 eV of predicting none. AlGaN₂, BN, most compounds and interface energies are unchecked. That comparison came before the search was made to favour stoichiometric faces, and a rerun of most of its cases was still worse than predicting none. The calculated gaps of GaN and AlN are 3.15 and 5.61 eV, against a measured 3.43 (Liu et al., MRS Proceedings) and 6.02 (Physical Review B 82, 075208, 2010). So these values are this method's, and aren't known to be a real contact's.", "properties": {}}, "notes": ["with one cell, the barrier is that of the arrangement found, and another search could give a different one", "on this polar face the barrier is rough, as the potential's slope in the semiconductor's middle is followed in a straight line to the face", "every interface is clean and at 0 K; the search lets the outer 3 to 4 Å of each crystal mix, which for a reactive metal can take up most or all of the contact, as that may be only 11 Å thick", "the search is short and can miss the lowest arrangement, and the barriers have no image lowering or band bending", "the k-mesh is shifted to leave out the zone's centre, so states at a band's very edge aren't sampled; a negative barrier means that the Fermi level lies in the band, and its size is rough", "VASP supplied the band edges' small steps from the k-mesh to the true extrema, and the spin–orbit shift", "in choosing the cells, any more or less N than a stoichiometric face has was priced at whichever end of the semiconductor's range of chemical potentials favours it least", "the search could add or remove outer atoms, so the element that meets the contact needn't be the one that usually ends this face"], "electron_barrier_eV": 2.57, "hole_barrier_eV": 3.04, "hse06_band_gap_eV": 5.61, "interface_energy_J_per_m2": 1.39, "interface_energy_with_no_reservoir_J_per_m2": 1.39, "values_are": "means over the cells", "cells_without_a_result": 0, "barrier_standard_error_eV": 0.27, "barrier_standard_error_is": "from the 0.27 eV by which such a contact's cells usually scatter", "chemical_potentials_against_the_elements_eV": {"Al": -1.63, "N": -1.63, "Mg": -0.07, "Cu": -0.15}, "cells": [{"contact_face": "(001)", "contact_strains_percent": [4.1, 2.9], "area_angstrom2": 25.1, "formula": "Al27Cu6Mg12N27", "electron_barrier_eV": 2.57, "hole_barrier_eV": 3.04, "interface_energy_J_per_m2": 1.39, "rough_electron_barrier_at_the_opposite_face_eV": 2.02, "k_mesh": [6, 6, 1], "largest_force_eV_per_angstrom": 0.077, "relaxation_settled": true, "thickest_mixed_layer_angstrom": 0.0, "contact_atoms": 18, "contact_atoms_over_3.6_angstrom_from_the_semiconductors": 11, "structure_from_the_learned_potential": {"lattice_angstrom": [[0.0, 5.38, 0.0], [-4.659, -2.69, 0.0], [-0.371, 0.697, 35.739]], "species": ["Mg", "Cu", "Cu", "Mg", "Mg", "Mg", "N", "N", "N", "Al", "Al", "Al", "N", "N", "N", "Al", "Al", "Al", "N", "N", "N", "Al", "Al", "Al", "N", "N", "N", "Al", "Al", "Al", "N", "N", "N", "Al", "Al", "Al", "N", "N", "N", "Al", "Al", "Al", "N", "N", "N", "Al", "Al", "Al", "N", "N", "N", "Al", "Al", "Al", "N", "N", "N", "Al", "Al", "Al", "Mg", "Cu", "Cu", "Mg", "Mg", "Mg", "Mg", "Cu", "Cu", "Mg", "Mg", "Mg"], "cartesian_positions_angstrom": [[-2.328, 2.24, -14.68], [-4.65, -1.786, -14.011], [-2.31, -0.449, -13.996], [0.003, 3.58, -13.256], [-3.115, -1.761, -11.791], [-1.521, 0.871, -11.791], [-1.607, 2.656, -10.371], [-3.055, -0.034, -10.34], [-4.66, -2.632, -10.337], [-3.152, 1.764, -9.663], [-1.507, 4.45, -9.656], [-4.661, -0.844, -9.655], [-3.114, 1.787, -7.787], [-1.543, 4.472, -7.783], [-0.003, 1.806, -7.783], [-4.658, -2.686, -7.167], [-3.102, -0.003, -7.167], [-1.559, 2.685, -7.161], [-3.105, -0.002, -5.284], [-0.0, 0.0, -5.284], [-1.555, 2.688, -5.28], [-0.0, 1.793, -4.671], [-1.553, 4.482, -4.671], [-3.107, 1.792, -4.671], [0.0, 1.793, -2.781], [-1.553, 4.483, -2.781], [-3.106, 1.793, -2.781], [-3.106, 0.0, -2.193], [0.0, 0.0, -2.193], [-1.553, 2.69, -2.193], [-3.106, 0.0, -0.294], [0.0, 0.0, -0.294], [-1.553, 2.69, -0.294], [0.0, 1.793, 0.294], [-1.553, 4.483, 0.294], [-3.106, 1.793, 0.294], [0.0, 1.793, 2.193], [-1.553, 4.483, 2.193], [-3.106, 1.793, 2.193], [-3.106, 0.0, 2.781], [0.0, 0.0, 2.781], [-1.553, 2.69, 2.781], [-3.105, 0.001, 4.684], [-0.001, 0.0, 4.694], [-1.553, 2.69, 4.694], [0.006, 1.797, 5.258], [-1.557, 4.485, 5.26], [-3.107, 1.789, 5.26], [-4.644, -0.887, 7.177], [-3.106, 1.787, 7.18], [-1.559, 4.487, 7.181], [-4.66, -2.682, 7.716], [-1.549, 2.686, 7.716], [-3.1, 0.005, 7.764], [-0.018, 0.018, 9.627], [-1.548, 2.667, 9.626], [-3.091, 0.01, 9.746], [-3.136, 1.857, 10.251], [-1.515, 4.427, 10.245], [-4.674, -0.903, 10.262], [-2.784, 0.18, 12.49], [-0.406, 4.255, 12.613], [-2.736, 2.893, 12.627], [-0.433, 1.544, 13.48], [-1.879, 4.227, 15.04], [-3.505, 1.624, 15.035], [-0.358, 1.59, 16.556], [-2.686, 0.245, 17.24], [-0.356, 4.281, 17.292], [-2.688, 2.934, 17.957], [-4.224, 0.237, 19.49], [-1.149, 0.255, 19.49]]}, "structure_relaxed_in_r2scan": {"lattice_angstrom": [[0.0, 5.38, 0.0], [-4.659, -2.69, 0.0], [-0.441, 0.635, 35.809]], "species": ["Mg", "Cu", "Cu", "Mg", "Mg", "Mg", "N", "N", "N", "Al", "Al", "Al", "N", "N", "N", "Al", "Al", "Al", "N", "N", "N", "Al", "Al", "Al", "N", "N", "N", "Al", "Al", "Al", "N", "N", "N", "Al", "Al", "Al", "N", "N", "N", "Al", "Al", "Al", "N", "N", "N", "Al", "Al", "Al", "N", "N", "N", "Al", "Al", "Al", "N", "N", "N", "Al", "Al", "Al", "Mg", "Cu", "Cu", "Mg", "Mg", "Mg", "Mg", "Cu", "Cu", "Mg", "Mg", "Mg"], "cartesian_positions_angstrom": [[-2.335, 2.238, -14.732], [-4.658, -1.789, -14.035], [-2.317, -0.449, -14.015], [0.001, 3.58, -13.387], [-3.116, -1.762, -11.83], [-1.526, 0.872, -11.83], [-1.609, 2.656, -10.322], [-3.055, -0.033, -10.289], [-4.66, -2.63, -10.29], [-3.15, 1.767, -9.663], [-1.511, 4.454, -9.657], [-4.662, -0.847, -9.656], [-3.114, 1.788, -7.762], [-1.543, 4.472, -7.76], [-0.004, 1.806, -7.76], [-4.659, -2.686, -7.175], [-3.102, -0.004, -7.175], [-1.56, 2.685, -7.167], [-3.104, -0.002, -5.274], [-0.0, 0.002, -5.274], [-1.556, 2.688, -5.27], [0.0, 1.794, -4.68], [-1.552, 4.482, -4.68], [-3.108, 1.792, -4.68], [0.0, 1.793, -2.781], [-1.553, 4.483, -2.781], [-3.106, 1.793, -2.781], [-3.106, 0.0, -2.193], [0.0, 0.0, -2.193], [-1.553, 2.69, -2.193], [-3.106, 0.0, -0.294], [0.0, 0.0, -0.294], [-1.553, 2.69, -0.294], [0.0, 1.793, 0.294], [-1.553, 4.483, 0.294], [-3.106, 1.793, 0.294], [0.0, 1.793, 2.193], [-1.553, 4.483, 2.193], [-3.106, 1.793, 2.193], [-3.106, 0.0, 2.781], [0.0, 0.0, 2.781], [-1.553, 2.69, 2.781], [-3.098, 0.006, 4.673], [0.007, 0.005, 4.681], [-1.546, 2.695, 4.681], [0.013, 1.802, 5.269], [-1.549, 4.491, 5.272], [-3.099, 1.795, 5.272], [-4.634, -0.88, 7.165], [-3.095, 1.797, 7.17], [-1.546, 4.496, 7.171], [-4.647, -2.673, 7.749], [-1.536, 2.695, 7.746], [-3.088, 0.014, 7.792], [0.008, 0.031, 9.636], [-1.526, 2.683, 9.631], [-3.074, 0.021, 9.731], [-3.108, 1.868, 10.295], [-1.492, 4.444, 10.286], [-4.653, -0.889, 10.299], [-2.86, 0.132, 12.514], [-0.488, 4.194, 12.649], [-2.812, 2.841, 12.669], [-0.501, 1.49, 13.494], [-1.927, 4.191, 15.072], [-3.567, 1.596, 15.066], [-0.418, 1.544, 16.589], [-2.753, 0.21, 17.261], [-0.402, 4.24, 17.333], [-2.738, 2.902, 17.996], [-4.299, 0.171, 19.519], [-1.23, 0.19, 19.522]]}}], "run_times": ["structure search with the learned potential PET-MAD (72 atoms): 365 s on 16 vCPUs (AMD EPYC).", "r²SCAN relaxation in our DFT code (72 atoms): 156 s on 16 vCPUs (Intel Xeon).", "r²SCAN single point in our DFT code (72 atoms): 230 s on 16 vCPUs (Intel Xeon)."]}